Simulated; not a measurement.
{"series": "dissociative adsorption, as the crystal changes (reaction: SiH₂Br₂(g) → SiH₂Br* + Br*; face: (111)-2×2 with adatoms; cover of the other sites: none; site: an adatom and the nearest rest atom)", "what_changes": "the crystal", "about": "These values are gathered from the members' own records, and the series may have further members that aren't given here. A pair of members is compared in the methods that have both. The methods disagree on it if two put it in opposite orders, each by more than any stated margin, and it's otherwise too close to tell if one is within that margin. Signs are counted likewise. A percentage is null where the mean size is within the margin. Agreement between methods doesn't show that they're right.", "quantities": [{"quantity": "the barrier from the lowest earlier minimum on the surface to the saddle, in eV", "methods_and_checks": ["Plane-wave PAW DFT on slabs in the DFT code, with no zero-point terms. A learned potential proposed the structures, r²SCAN+rVV10 converged them, and any other method is a single point on those. This sort of step missed our check against measurements. Against 3 measured activation energies of hydrides' and HCl's sticking on Si(001) and Ge(001), with zero-point terms added and the lowest of our mechanisms for each, r²SCAN+rVV10 was off by 0.33 eV on average (98% of their mean size), and too low in each. On the same structures the error was 0.26 eV (77%) in HSE06-D3(BJ), 0.21 eV (62%) in rev-vdW-DF2, 0.19 eV (57%) in RPBE. An apparent activation energy of sticking is only a rough measure of the saddle's energy from the gas. RPBE has no dispersion term, so can put a state that dispersion binds, as it does a large adsorbed molecule, far too high. The methods' agreement is therefore also counted without it."], "members": [{"member": "Ge, at an adatom and the nearest rest atom (bare Ge and bare Ge)", "r²SCAN+rVV10": 0.26, "HSE06-D3(BJ)": 0.3, "rev-vdW-DF2": 0.32, "RPBE": 0.25}, {"member": "Si, at an adatom and the nearest rest atom (bare Si and bare Si)", "note": "Its own record lists a doubt.", "r²SCAN+rVV10": 0.35, "HSE06-D3(BJ)": 0.38, "rev-vdW-DF2": 0.34, "RPBE": 0.29}], "agreement": {"margin": 0.03, "all methods but RPBE": {"on_each_member's_sign": {"agree": 2, "disagree": 0}, "on_each_pair's_order": {"agree": 0, "disagree": 0, "too_close_to_tell": 1}}, "all methods": {"on_each_member's_sign": {"agree": 2, "disagree": 0}, "on_each_pair's_order": {"agree": 0, "disagree": 0, "too_close_to_tell": 1}}, "HSE06-D3(BJ) against r²SCAN+rVV10": {"on_each_member's_sign": {"agree": 2, "disagree": 0}, "on_each_pair's_order": {"agree": 1, "disagree": 0}, "mean_difference": 0.035, "mean_absolute_difference_as_percent_of_the_mean_size": 11.5, "mean_absolute_difference_in_changes_between_members_as_percent_of_their_mean_size": 11.1}, "rev-vdW-DF2 against r²SCAN+rVV10": {"on_each_member's_sign": {"agree": 2, "disagree": 0}, "on_each_pair's_order": {"agree": 0, "disagree": 0, "too_close_to_tell": 1}, "mean_difference": 0.025, "mean_absolute_difference_as_percent_of_the_mean_size": 11.5, "mean_absolute_difference_in_changes_between_members_as_percent_of_their_mean_size": 77.8}, "RPBE against r²SCAN+rVV10": {"on_each_member's_sign": {"agree": 2, "disagree": 0}, "on_each_pair's_order": {"agree": 1, "disagree": 0}, "mean_difference": -0.035, "mean_absolute_difference_as_percent_of_the_mean_size": 11.5, "mean_absolute_difference_in_changes_between_members_as_percent_of_their_mean_size": 55.6}}}, {"quantity": "the largest rise on the whole way from the reactants to the products, any desorption included, in eV", "methods_and_checks": ["Plane-wave PAW DFT on slabs in the DFT code, with no zero-point terms. A learned potential proposed the structures, r²SCAN+rVV10 converged them, and any other method is a single point on those. This sort of step missed our check against measurements. Against 3 measured activation energies of hydrides' and HCl's sticking on Si(001) and Ge(001), with zero-point terms added and the lowest of our mechanisms for each, r²SCAN+rVV10 was off by 0.33 eV on average (98% of their mean size), and too low in each. On the same structures the error was 0.26 eV (77%) in HSE06-D3(BJ), 0.21 eV (62%) in rev-vdW-DF2, 0.19 eV (57%) in RPBE. An apparent activation energy of sticking is only a rough measure of the saddle's energy from the gas. RPBE has no dispersion term, so can put a state that dispersion binds, as it does a large adsorbed molecule, far too high. The methods' agreement is therefore also counted without it."], "members": [{"member": "Ge, at an adatom and the nearest rest atom (bare Ge and bare Ge)", "r²SCAN+rVV10": 0.26, "HSE06-D3(BJ)": 0.3, "rev-vdW-DF2": 0.32, "RPBE": 0.5}, {"member": "Si, at an adatom and the nearest rest atom (bare Si and bare Si)", "note": "Its own record lists a doubt.", "r²SCAN+rVV10": 0.35, "HSE06-D3(BJ)": 0.38, "rev-vdW-DF2": 0.34, "RPBE": 0.53}], "agreement": {"margin": 0.03, "all methods but RPBE": {"on_each_member's_sign": {"agree": 2, "disagree": 0}, "on_each_pair's_order": {"agree": 0, "disagree": 0, "too_close_to_tell": 1}}, "all methods": {"on_each_member's_sign": {"agree": 2, "disagree": 0}, "on_each_pair's_order": {"agree": 0, "disagree": 0, "too_close_to_tell": 1}}, "HSE06-D3(BJ) against r²SCAN+rVV10": {"on_each_member's_sign": {"agree": 2, "disagree": 0}, "on_each_pair's_order": {"agree": 1, "disagree": 0}, "mean_difference": 0.035, "mean_absolute_difference_as_percent_of_the_mean_size": 11.5, "mean_absolute_difference_in_changes_between_members_as_percent_of_their_mean_size": 11.1}, "rev-vdW-DF2 against r²SCAN+rVV10": {"on_each_member's_sign": {"agree": 2, "disagree": 0}, "on_each_pair's_order": {"agree": 0, "disagree": 0, "too_close_to_tell": 1}, "mean_difference": 0.025, "mean_absolute_difference_as_percent_of_the_mean_size": 11.5, "mean_absolute_difference_in_changes_between_members_as_percent_of_their_mean_size": 77.8}, "RPBE against r²SCAN+rVV10": {"on_each_member's_sign": {"agree": 2, "disagree": 0}, "on_each_pair's_order": {"agree": 0, "disagree": 0, "too_close_to_tell": 1}, "mean_difference": 0.21, "mean_absolute_difference_as_percent_of_the_mean_size": 68.9, "mean_absolute_difference_in_changes_between_members_as_percent_of_their_mean_size": 66.7}}}, {"quantity": "the saddle's energy from the gas, in eV", "methods_and_checks": ["Plane-wave PAW DFT on slabs in the DFT code, with no zero-point terms. A learned potential proposed the structures, r²SCAN+rVV10 converged them, and any other method is a single point on those. This sort of step missed our check against measurements. Against 3 measured activation energies of hydrides' and HCl's sticking on Si(001) and Ge(001), with zero-point terms added and the lowest of our mechanisms for each, r²SCAN+rVV10 was off by 0.33 eV on average (98% of their mean size), and too low in each. On the same structures the error was 0.26 eV (77%) in HSE06-D3(BJ), 0.21 eV (62%) in rev-vdW-DF2, 0.19 eV (57%) in RPBE. An apparent activation energy of sticking is only a rough measure of the saddle's energy from the gas. RPBE has no dispersion term, so can put a state that dispersion binds, as it does a large adsorbed molecule, far too high. The methods' agreement is therefore also counted without it."], "members": [{"member": "Ge, at an adatom and the nearest rest atom (bare Ge and bare Ge)", "r²SCAN+rVV10": -0.18, "HSE06-D3(BJ)": -0.38, "rev-vdW-DF2": -0.11, "RPBE": 0.5}, {"member": "Si, at an adatom and the nearest rest atom (bare Si and bare Si)", "note": "Its own record lists a doubt.", "r²SCAN+rVV10": -0.13, "HSE06-D3(BJ)": -0.32, "rev-vdW-DF2": -0.15, "RPBE": 0.53}], "agreement": {"margin": 0.03, "all methods but RPBE": {"on_each_member's_sign": {"agree": 2, "disagree": 0}, "on_each_pair's_order": {"agree": 0, "disagree": 1}}, "all methods": {"on_each_member's_sign": {"agree": 0, "disagree": 2}, "on_each_pair's_order": {"agree": 0, "disagree": 1}}, "HSE06-D3(BJ) against r²SCAN+rVV10": {"on_each_member's_sign": {"agree": 2, "disagree": 0}, "on_each_pair's_order": {"agree": 1, "disagree": 0}, "mean_difference": -0.195, "mean_absolute_difference_as_percent_of_the_mean_size": 125.8, "mean_absolute_difference_in_changes_between_members_as_percent_of_their_mean_size": 20.0}, "rev-vdW-DF2 against r²SCAN+rVV10": {"on_each_member's_sign": {"agree": 2, "disagree": 0}, "on_each_pair's_order": {"agree": 0, "disagree": 1}, "mean_difference": 0.025, "mean_absolute_difference_as_percent_of_the_mean_size": 29.0, "mean_absolute_difference_in_changes_between_members_as_percent_of_their_mean_size": 180.0}, "RPBE against r²SCAN+rVV10": {"on_each_member's_sign": {"agree": 0, "disagree": 2}, "on_each_pair's_order": {"agree": 0, "disagree": 0, "too_close_to_tell": 1}, "mean_difference": 0.67, "mean_absolute_difference_as_percent_of_the_mean_size": 432.3, "mean_absolute_difference_in_changes_between_members_as_percent_of_their_mean_size": 40.0}}}, {"quantity": "the adsorption energy, in eV", "methods_and_checks": ["Plane-wave PAW DFT on slabs in the DFT code, with no zero-point terms. A learned potential proposed the structures, r²SCAN+rVV10 converged them, and any other method is a single point on those. This sort of step missed our check against measurements. Against 3 measured activation energies of hydrides' and HCl's sticking on Si(001) and Ge(001), with zero-point terms added and the lowest of our mechanisms for each, r²SCAN+rVV10 was off by 0.33 eV on average (98% of their mean size), and too low in each. On the same structures the error was 0.26 eV (77%) in HSE06-D3(BJ), 0.21 eV (62%) in rev-vdW-DF2, 0.19 eV (57%) in RPBE. An apparent activation energy of sticking is only a rough measure of the saddle's energy from the gas. RPBE has no dispersion term, so can put a state that dispersion binds, as it does a large adsorbed molecule, far too high. The methods' agreement is therefore also counted without it."], "members": [{"member": "Ge, at an adatom and the nearest rest atom (bare Ge and bare Ge)", "r²SCAN+rVV10": -0.44, "HSE06-D3(BJ)": -0.68, "rev-vdW-DF2": -0.42, "RPBE": 0.25}, {"member": "Si, at an adatom and the nearest rest atom (bare Si and bare Si)", "note": "Its own record lists a doubt.", "r²SCAN+rVV10": -0.47, "HSE06-D3(BJ)": -0.7, "rev-vdW-DF2": -0.49, "RPBE": 0.24}], "agreement": {"margin": 0.03, "all methods but RPBE": {"on_each_member's_sign": {"agree": 2, "disagree": 0}, "on_each_pair's_order": {"agree": 0, "disagree": 0, "too_close_to_tell": 1}}, "all methods": {"on_each_member's_sign": {"agree": 0, "disagree": 2}, "on_each_pair's_order": {"agree": 0, "disagree": 0, "too_close_to_tell": 1}}, "HSE06-D3(BJ) against r²SCAN+rVV10": {"on_each_member's_sign": {"agree": 2, "disagree": 0}, "on_each_pair's_order": {"agree": 0, "disagree": 0, "too_close_to_tell": 1}, "mean_difference": -0.235, "mean_absolute_difference_as_percent_of_the_mean_size": 51.6, "mean_absolute_difference_in_changes_between_members_as_percent_of_their_mean_size": null}, "rev-vdW-DF2 against r²SCAN+rVV10": {"on_each_member's_sign": {"agree": 2, "disagree": 0}, "on_each_pair's_order": {"agree": 0, "disagree": 0, "too_close_to_tell": 1}, "mean_difference": 0.0, "mean_absolute_difference_as_percent_of_the_mean_size": 4.4, "mean_absolute_difference_in_changes_between_members_as_percent_of_their_mean_size": null}, "RPBE against r²SCAN+rVV10": {"on_each_member's_sign": {"agree": 0, "disagree": 2}, "on_each_pair's_order": {"agree": 0, "disagree": 0, "too_close_to_tell": 1}, "mean_difference": 0.7, "mean_absolute_difference_as_percent_of_the_mean_size": 153.8, "mean_absolute_difference_in_changes_between_members_as_percent_of_their_mean_size": null}}}, {"quantity": "the reaction energy, in eV", "methods_and_checks": ["Plane-wave PAW DFT on slabs in the DFT code, with no zero-point terms. A learned potential proposed the structures, r²SCAN+rVV10 converged them, and any other method is a single point on those. This sort of step missed our check against measurements. Against 3 measured activation energies of hydrides' and HCl's sticking on Si(001) and Ge(001), with zero-point terms added and the lowest of our mechanisms for each, r²SCAN+rVV10 was off by 0.33 eV on average (98% of their mean size), and too low in each. On the same structures the error was 0.26 eV (77%) in HSE06-D3(BJ), 0.21 eV (62%) in rev-vdW-DF2, 0.19 eV (57%) in RPBE. An apparent activation energy of sticking is only a rough measure of the saddle's energy from the gas. RPBE has no dispersion term, so can put a state that dispersion binds, as it does a large adsorbed molecule, far too high. The methods' agreement is therefore also counted without it."], "members": [{"member": "Ge, at an adatom and the nearest rest atom (bare Ge and bare Ge)", "r²SCAN+rVV10": -1.31, "HSE06-D3(BJ)": -1.61, "rev-vdW-DF2": -1.05, "RPBE": -0.5}, {"member": "Si, at an adatom and the nearest rest atom (bare Si and bare Si)", "note": "Its own record lists a doubt.", "r²SCAN+rVV10": -2.26, "HSE06-D3(BJ)": -2.59, "rev-vdW-DF2": -2.09, "RPBE": -1.45}], "agreement": {"margin": 0.03, "all methods but RPBE": {"on_each_member's_sign": {"agree": 2, "disagree": 0}, "on_each_pair's_order": {"agree": 1, "disagree": 0}}, "all methods": {"on_each_member's_sign": {"agree": 2, "disagree": 0}, "on_each_pair's_order": {"agree": 1, "disagree": 0}}, "HSE06-D3(BJ) against r²SCAN+rVV10": {"on_each_member's_sign": {"agree": 2, "disagree": 0}, "on_each_pair's_order": {"agree": 1, "disagree": 0}, "mean_difference": -0.315, "mean_absolute_difference_as_percent_of_the_mean_size": 17.6, "mean_absolute_difference_in_changes_between_members_as_percent_of_their_mean_size": 3.2}, "rev-vdW-DF2 against r²SCAN+rVV10": {"on_each_member's_sign": {"agree": 2, "disagree": 0}, "on_each_pair's_order": {"agree": 1, "disagree": 0}, "mean_difference": 0.215, "mean_absolute_difference_as_percent_of_the_mean_size": 12.0, "mean_absolute_difference_in_changes_between_members_as_percent_of_their_mean_size": 9.5}, "RPBE against r²SCAN+rVV10": {"on_each_member's_sign": {"agree": 2, "disagree": 0}, "on_each_pair's_order": {"agree": 1, "disagree": 0}, "mean_difference": 0.81, "mean_absolute_difference_as_percent_of_the_mean_size": 45.4, "mean_absolute_difference_in_changes_between_members_as_percent_of_their_mean_size": 0.0}}}]}